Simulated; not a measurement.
{"formula": "YBiO3", "space_group": "Pnma", "property": "Seebeck coefficient against doping and temperature", "of": {"carriers": "electrons"}, "method": {"name": "Boltzmann equation at a constant relaxation time, on r²SCAN's bands with spin–orbit coupling", "program": "The DFT code and BoltzTraP2 26.3.1", "known_error": "In our only tests with gaps over 1 eV in r²SCAN, on three oxides and TiCoSb, whose gaps reach 2.2 eV, it fell short of all 14 measured coefficients, typically by a third. Our checks add no k-points between the lines that a note describes, so a value can occasionally be off by several times what they show, above all where many bands cross near an edge, as in a supercell."}, "notes": ["Each mass is that of one parabolic band with as many electrons and the same conductivity or Seebeck coefficient.", "The values without an axis are for grains of all orientations side by side.", "While one sign of carrier conducts, the coefficient depends on how the relaxation time changes with energy, and not on its length. The second set of values has scattering in proportion to the density of states, which in doped crystals missed measurements by more, nearly always falling short, and sometimes had the wrong sign.", "Doping only moves the Fermi level in the static crystal's bands, which is crude at 10²¹ per cm³. Phonon drag and polarons are left out, and whether the crystal can be so doped or so heated isn't calculated.", "The remaining notes are on the crystal's structure and ground state.", "With spin–orbit coupling a gap in r²SCAN is usually too narrow, so it needn't be nearer the real one than the gap without."], "caution": "Some of these results are doubtful; see the notes after them.", "structure": {"cell": {"a": 6.233, "b": 8.395, "c": 5.755}, "sites": [["Y", "4a", 0, 0, 0], ["Bi", "4c", 0.0302, 0.25, 0.4875], ["O", "4c", 0.4486, 0.25, 0.6484], ["O", "8d", 0.1798, 0.567, 0.6638]], "relaxed_in": "r²SCAN", "starting_structure": "a calculated one from the Alexandria database"}, "values": {"net_doping_per_cm3": [1e+18, 1e+19, 1e+20, 1e+21], "seebeck_coefficient_microvolt_per_K": {"300 K": [-681, -483, -288, -112], "600 K": [-755, -556, -358, -164], "900 K": [-786, -587, -389, -190]}, "seebeck_coefficient_with_scattering_by_density_of_states_microvolt_per_K": {"300 K": [-613, -416, -229, -80], "600 K": [-718, -520, -324, -146], "900 K": [-768, -569, -372, -182]}, "seebeck_coefficient_by_axis_microvolt_per_K": {"a": {"300 K": [-677, -479, -285, -106], "600 K": [-745, -547, -349, -152], "900 K": [-773, -575, -376, -177]}, "b": {"300 K": [-676, -478, -281, -96], "600 K": [-732, -534, -336, -136], "900 K": [-759, -560, -362, -161]}, "c": {"300 K": [-692, -494, -301, -135], "600 K": [-786, -587, -390, -197], "900 K": [-816, -618, -419, -220]}}, "conductivity_over_relaxation_time_1e18_per_ohm_m_s": {"300 K": [0.015, 0.15, 1.4, 14], "600 K": [0.013, 0.13, 1.3, 12], "900 K": [0.011, 0.11, 1.1, 10]}, "conductivity_over_relaxation_time_by_axis_1e18_per_ohm_m_s": {"a": {"300 K": [0.018, 0.18, 1.7, 16], "600 K": [0.015, 0.15, 1.5, 13], "900 K": [0.012, 0.12, 1.2, 11]}, "b": {"300 K": [0.014, 0.14, 1.4, 12], "600 K": [0.011, 0.11, 1.1, 9.5], "900 K": [0.0086, 0.086, 0.85, 7.4]}, "c": {"300 K": [0.012, 0.12, 1.2, 12], "600 K": [0.013, 0.13, 1.3, 13], "900 K": [0.013, 0.13, 1.3, 13]}}, "fermi_level_above_the_conduction_band_bottom_eV": {"300 K": [-0.13, -0.07, -0.01, 0.08], "600 K": [-0.33, -0.21, -0.09, 0.05], "900 K": [-0.55, -0.37, -0.19, 0.01]}, "conductivity_mass_in_electron_masses": {"300 K": [1.9, 1.9, 2.0, 2.1], "600 K": [2.2, 2.2, 2.2, 2.4], "900 K": [2.5, 2.5, 2.5, 2.7]}, "seebeck_mass_in_electron_masses": {"300 K": [4.3, 4.3, 4.3, 4.1], "600 K": [3.8, 3.8, 3.8, 3.5], "900 K": [3.2, 3.2, 3.2, 2.9]}, "highest_power_factor_over_relaxation_time_1e10_W_per_m_K2_s": {"300 K": 18, "600 K": 32, "900 K": 38}, "doping_at_that_power_factor_per_cm3": {"300 K": 6e+20, "600 K": 9e+20, "900 K": 1e+21}, "seebeck_coefficient_at_that_power_factor_microvolt_per_K": {"300 K": -153, "600 K": -177, "900 K": -190}, "gap_of_these_bands_eV": 2.95}, "ground_state": {"method": "r²SCAN", "program": "dft", "energy_above_hull_meV_per_atom": 53, "magnetic_order": "none"}, "notes_on_the_results": {"notes": ["The bands have a gap of 2.95 eV, against a gap of 3.35 eV without spin–orbit coupling.", "Within 0.3 eV of their bottom, the conduction bands have minima at Γ (one valley), at a point near k = (0, 0.5, 0.42) (2 valleys, 0.01 eV higher) and at the zone-boundary point k = (0.5, 0, 0.5) (one valley, 0.12 eV higher). Here k is in the reciprocal axes of the conventional cell. Valleys with a barrier of under 15 meV between them count as one. Where two bands cross, the interpolation can make the crossing look like a valley.", "The sums count the calculated bands' states within 1.2 eV of the band edges, with BoltzTraP2's limit on the Fermi function's argument (fd._FD_XMAX) set to 60. For the second set, our script finds the mean squared velocity at each energy in bins of 0.005 meV, on up to eight randomly shifted k-meshes.", "BoltzTraP2 interpolated the bands from 341 k-points that symmetry leaves distinct, and misses further points near the edges by about 1 meV. The crystal's lattice planes lie up to 8.4 Å apart, so each k-point near a band edge was put on a line of 16 across the zone, at right angles to those planes. As a check, the sums were repeated with lines of half as many, and with a Fourier series that is smoother from one line to the next, each time with other random shifts. That changes the given tables of Seebeck coefficients and conductivities by 2% or less, with a coefficient's size taken as at least 86 μV/K and at most 500.", "The highest power factor is sought among the dopings of 10¹⁷ to 10²¹ per cm³ that give the coefficient the carriers' own sign, and leave the Fermi level within 0.5 eV of the gap. At 900 K it is still rising at one of those limits.", "The remaining notes are on the crystal's structure and ground state.", "Without spin–orbit coupling, a wide gap in r²SCAN of an oxide of Bi is typically within about 10% of the measured edge of absorption."]}, "run_times": {"this_property": ["r²SCAN+SOC single point with band energies, 3 runs (20 atoms, 36 k-points): from 9 s (bands at 4 k-points) to 42 s (bands at 135 k-points) on 16 vCPUs, summing to 83 s.", "r²SCAN+SOC single point with band energies (20 atoms, 36 k-points, bands at 208 k-points): 3.4 min on 16 vCPUs (Intel Xeon).", "BoltzTraP2, band interpolation and Boltzmann transport, 3 runs (20 atoms, 8 bands): from 9 s (341 irreducible k-points) to 12 s (189 irreducible k-points) on 4 vCPUs (AMD EPYC), summing to 33 s.", "BoltzTraP2, band interpolation and search for valleys (20 atoms, 8 bands, 139 irreducible k-points): 3 s on 4 vCPUs (AMD EPYC).", "Together these used 79 vCPU-minutes."]}}